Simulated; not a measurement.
{"formula": "TlGaTe2", "space_group": "I4/mcm", "property": "relaxed structure and ground state", "method": {"name": "MS2", "program": "VASP 6.6.1", "in_general": "The crystal is relaxed with density functional theory in VASP, a plane-wave PAW code, using MS2, a meta-GGA functional, with spin. DFT starts from a learned potential's guess (PET-MAD or PET-OMat) where that lies near the starting structure, and from the starting structure too where the guess goes far. A few collinear magnetic orders are tried wherever a moment survives, and the relaxation keeps the starting symmetry unless such an order lowers it. All this is at 0 K, for perfectly ordered crystals, without zero-point energy, spin–orbit coupling, a Hubbard U or long-range dispersion forces. VASP gives the energies, forces and stresses, and our own optimiser moves the atoms and the cell, with the stress corrected for the finite cutoff. In our tests, runs on one structure settled in states up to 0.17 eV per atom apart, and volumes were up to 8% too small.", "caveats": ["Spin–orbit coupling, which is left out, may narrow or close this gap. In our tests on 202 insulators with thallium, pooled over methods from PBE and r²SCAN to hybrids and G₀W₀, it took 0.15 eV off the gap in the median, and up to 1.0."]}, "structure": {"cell": {"a": 8.406, "c": 6.808}, "sites": [["Tl", "4a", 0, 0, 0.25], ["Ga", "4b", 0, 0.5, 0.25], ["Te", "8h", 0.1708, 0.6708, 0]], "relaxed_in": "MS2", "starting_structure": "a measured one from the Crystallography Open Database", "before_relaxation": {"space_group": "I4/mcm", "cell": {"a": 8.429, "c": 6.865}, "sites": [["Tl", "4a", 0, 0, 0.25], ["Ga", "4b", 0, 0.5, 0.25], ["Te", "8h", 0.17, 0.67, 0]]}}, "values": {"volume_Å3_per_atom": 30.07, "density_g_per_cm3": 7.31, "formation_energy_eV_per_atom": -0.345, "band_gap_eV": 0.38, "least_direct_gap_eV": 0.49, "magnetic_order": "none"}, "measured": ["Measured at an unlisted temperature: a = 8.429 Å and c = 6.865 Å (Müller et al., Zeitschrift für anorganische und allgemeine Chemie 398, 207, 1973; COD 1527851). The relaxed volume is 1.4% smaller. In the measured cell, the relaxed fractional coordinates put every atom within 0.01 Å of its measured place."], "notes_on_the_results": {"notes": ["Relaxed TlGaTe₂: space group I4/mcm, 8 atoms in the primitive cell, 30.07 Å³ per atom, 7.31 g/cm³", "Neighbours: Tl has 2 Tl at 3.40 Å and 8 Te at 3.55 Å. Ga has 4 Te at 2.65 Å [GaTe₄ tetrahedron, angles 100 to 114°]. Te has 2 Ga at 2.65 Å (80° apart) and 4 Tl at 3.55 Å. The shortest Ga–Ga distance is 3.40 Å.", "Formation energy: −0.345 eV per atom, from hcp Tl (space group P6_3/mmc), α-Ga (space group Cmce) and trigonal Te (space group P3_121).", "Magnetism: no moments survive from a start with parallel spins.", "Band gap (MS2): 0.38 eV, indirect, from the zone-boundary point k = (1, 0, 0) to a point near k = (0.5, 0.5, 0.25). The least direct gap is 0.49 eV, at a point near k = (1, 0, 0.14). Spin–orbit coupling, which is left out, may narrow or close this gap. In our tests on 202 insulators with thallium, pooled over methods from PBE and r²SCAN to hybrids and G₀W₀, it took 0.15 eV off the gap in the median, and up to 1.0. Here k is in the reciprocal axes of the conventional cell."]}, "run_times": {"this_calculation": ["VASP, MS2 single point (8 atoms, 3×3×3 k-mesh, spin-polarised, light settings): 2.8 min on 4 vCPUs (Intel Xeon).", "The learned potential PET-OMat, finite-difference Hessian to precondition DFT's relaxation, 2 runs (8 atoms): 9 to 10 s each on 4 vCPUs.", "VASP, MS2 relaxation, 2 runs (8 atoms): 7.0 min (96 k-points, 3 steps) and 8.0 min (3×3×3 k-mesh, 4 steps) on 16 vCPUs (AMD EPYC).", "VASP, MS2 single point with band energies (8 atoms, 96 k-points, bands at 108 k-points): 9.2 min on 16 vCPUs (AMD EPYC).", "Together these used 6.7 vCPU-hours."]}}